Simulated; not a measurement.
{"formula": "Ce2BiO2", "space_group": "I4/mmm", "property": "magnetic ordering temperature, exchange couplings and magnons", "method": {"name": "r²SCAN linear response, with a classical Monte Carlo", "program": "The DFT code and UppASD 6.0.2", "known_error": "Our tests had too few crystals with such spins to give its error, but a weak ferromagnet's temperature can be over ten times too high."}, "notes": ["These values belong to the calculated collinear order, which may well not be the real one, and another order would have others.", "The spins are turned slightly, with all the electrons free to relax, and the energy is mapped on E = −Σ J e·e over pairs of unit vectors, so a positive J favours parallel spins.", "The response is on a k-mesh of 432 points, with 112 empty bands and a smearing of 0.1 eV.", "The Curie–Weiss temperature is much rougher than an ordering temperature, and can have the wrong sign where couplings compete.", "The remaining notes are on the crystal's structure and ground state.", "r²SCAN leaves the 4f electron of trivalent Ce at the Fermi level, which can make an insulator a metal. A partly filled 4f shell has several states in r²SCAN, and a calculation can end in one that is up to 0.1 eV per atom above the lowest.", "Without a U, r²SCAN can turn an insulating oxide or halide with moments into a metal.", "r²SCAN can give a metal moments that are too large, or that the real one lacks, and can choose the wrong order."], "caution": "Some of these results are doubtful; see the notes after them.", "structure": {"cell": {"a": 4.021, "c": 13.542}, "sites": [["Ce", "4e", 0, 0, 0.3388], ["Bi", "2a", 0, 0, 0], ["O", "4d", 0, 0.5, 0.25]], "relaxed_in": "r²SCAN", "starting_structure": "a measured one from the Crystallography Open Database"}, "values": {"curie_temperature_K": null}, "ground_state": {"method": "r²SCAN", "program": "dft", "energy_above_hull_meV_per_atom": 0, "magnetic_order": "ferromagnetic", "kind_of_order_is_decided_in_this_method": false}, "notes_on_the_results": {"notes": ["Because of the f moments of Ce, none of the figures below is given as a value.", "An oxide or a halide without a gap is often a false metal, whose couplings can be far from the real crystal's.", "In this calculation it is a metal. Its spins are Ce 0.88 μB, with what they induce around them. Spin–orbit coupling is left out, and the functional describes the f moments of Ce badly, so what follows may be far from the truth.", "The chief couplings in meV, each with the first atom's number of such neighbours: Ce–Ce +2.27 (2 at 3.72 Å), +0.77 (2 at 3.72 Å), +1.00 (4 at 4.02 Å), +4.95 (1 at 4.36 Å), +0.27 (4 at 5.69 Å), +0.69 (1 at 5.93 Å), +0.49 (2 at 5.93 Å), +0.09 (1 at 5.93 Å), +0.05 (8 at 7.34 Å).", "All of one atom's couplings add up to: Ce +19.1 meV. The model fades them out between 7 and 14 Å, and each sum is of the faded ones, though the chief couplings are given whole. Pairs that the crystal's symmetry relates have different couplings in this order, which no Heisenberg model on a rigid lattice would give. One cause may be that the order strains the cell, so that the pairs' lengths differ from those listed by up to 0.08 Å. The couplings are therefore averaged for all but the magnons, and then add up to: Ce +19.1 meV.", "In the model this order is stable against every small turn, so no spiral, canting or other order lies lower.", "In a classical Monte Carlo (UppASD) it orders at 58 K, against 74 K in mean field. Moments this small change their size as they turn, which the model leaves out, so the temperatures may be wrong by a factor of two or more. The Curie–Weiss temperature is +74 K.", "Magnons, by UppASD's linear spin-wave theory without anisotropy: their band is 63 meV wide, and the stiffness D of ħω = Dq² is 143 meV Å², the geometric mean of three principal values that run from 110 to 210. That is an exchange stiffness A of 0.92 pJ/m. The higher magnons would be broadened by the electrons' spin flips.", "The remaining notes are on the crystal's structure and ground state.", "The magnetic order is undecided, since an order that lay near or below parallel spins in rougher runs has no final run on this structure.", "A distortion to a lower symmetry strains the crystal by up to 0.6% and shifts atoms by up to 0.03 Å, which is averaged out in the structure that is given."]}, "run_times": {"this_property": ["r²SCAN single point (10 atoms, 80 k-points, spin-polarised, light settings): 55 s on 4 vCPUs (AMD EPYC).", "r²SCAN single point with exchange couplings (10 atoms, 432 k-points, spin-polarised): 20 min on 16 vCPUs (AMD EPYC).", "UppASD, classical Heisenberg Monte Carlo temperature scan with the model's ground state and spin waves (4 spins and 412 couplings per cell, supercells of some thousands of spins): 18 s on 16 vCPUs (AMD EPYC).", "Together these used 5.6 vCPU-hours."]}}